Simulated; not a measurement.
{"formula": "NiPSe3", "space_group": "C2/m", "property": "lattice thermal conductivity", "of": {"temperature_K": 600}, "method": {"name": "the phonons' Boltzmann equation with three-phonon, four-phonon and isotope scattering but none by spins, and wave-like tunnelling between branches, on forces from r²SCAN+rVV10", "program": "The DFT code, phono3py 4.13 and FourPhonon 1.3, with our own scripts for the force constants", "known_error": "In our test of r²SCAN+rVV10 near 300 K on 14 crystals of layers or chains, and none of molecules, it was typically a factor of 1.4 from the measured value, and mostly too high. None of those was a metal or a magnet, or held hydrogen."}, "notes": ["The crystal is taken as perfectly ordered, and any mixing of its elements on one kind of site, as in a solid solution, would usually lower the conductivity, and greatly if their masses differ widely.", "The conductivity is a mean over directions, for the perfect lattice as it is at 0 K, whether or not that survives to this temperature.", "The force constants were fitted to the forces in 70 randomly displaced supercells, with Born charges found by perturbation theory with PBEsol+U, on the crystal as relaxed in that, with a U of 6.2 eV on Ni.", "Across weak bonds the value is the least sure: in three layered crystals, other random supercells moved it by 11 to 24%, and the ratio of the best direction to the worst by up to 37%.", "The forces are those of the antiferromagnetic state that was calculated, at 0 K. Heat that the spins carry is left out, and so is their scattering of phonons. That scattering would lower the lattice's part, above all where the spins are disordered. In our test at 300 K, MnF₂, MnO and MnTe, and NiO and Fe₂O₃ with a U, came out at 0.7 to 1.4 times their measured conductivities, but Cr₂O₃ at 3.4 times.", "The strongest bonds set the cubic forces' share, which says little of a loosely held atom.", "The carriers' medians are weighted by the heat that each mode carries, and that of the free path needn't be the product of the other two. These medians follow whichever modes still carry the heat, so more scattering can raise them.", "The carriers' speed along a direction is only its part that way, and the figures that name no direction are of the mean.", "Branches are counted from the lowest at each wavevector.", "The phonons' mesh has 990 wavevectors, and a listed mode's share of the heat is that of all its equivalent wavevectors together. The modes nearest Γ also stand for the longer waves that the mesh misses, so their shares, and those of the lowest frequencies, depend on the mesh.", "Tunnelling between branches is in the conductivity, and is left out of the shares of the heat and of the medians.", "The grains' walls are taken to scatter every phonon. The values by axis within one grain have the bulk crystal's tunnelling.", "An element's sites are numbered in the order in which the structure lists them.", "The heat capacity and the diffusivity too are the vibrations' alone.", "Wavevectors q are in the reciprocal axes of the conventional cell.", "The remaining notes are on the crystal's structure and ground state.", "Without a U, the gap in r²SCAN+rVV10 of a compound with moments on an open d shell can be several times too narrow.", "r²SCAN+rVV10 can choose the wrong magnetic order, or give one to a crystal that really has none."], "values": {"conductivity_W_per_m_K": 3.7, "conductivity_by_axis_W_per_m_K": {"a": 5.4, "b": 5.0, "c": 1.2}, "principal_conductivities_W_per_m_K": [0.77, 5.0, 5.4], "isotopically_pure_conductivity_W_per_m_K": 3.7, "conductivity_in_100_nm_grains_W_per_m_K": 2.7, "conductivity_by_axis_within_one_100_nm_grain_W_per_m_K": {"a": 3.9, "b": 3.6, "c": 0.76}, "frequency_below_which_heat_is_carried_in_100_nm_grains_cm-1": {"50%": 57, "90%": 103}, "percent_of_heat_by_the_lowest_three_branches_in_100_nm_grains": 82, "lattice_thermal_diffusivity_mm2_per_s": 2.0, "isochoric_heat_capacity_MJ_per_m3_K": 1.88, "heat_carriers": {"median_free_path_nm": 35, "median_speed_km_per_s": 2.6, "median_lifetime_ps": 11, "percent_of_heat_capacity_that_carries_half_the_heat": 1.2}, "heat_carriers_along_the_best_direction": {"median_speed_km_per_s": 2.3, "median_lifetime_ps": 10, "percent_of_heat_capacity_that_carries_half_the_heat": 0.74}, "heat_carriers_along_the_worst_direction": {"median_speed_km_per_s": 1.5, "median_lifetime_ps": 27, "percent_of_heat_capacity_that_carries_half_the_heat": 0.1}, "frequency_below_which_heat_is_carried_cm-1": {"50%": 47, "90%": 95}, "percent_of_heat_by_frequency_cm-1": {"0 to 20": 9, "20 to 40": 31, "40 to 60": 28, "60 to 80": 20, "80 to 100": 5, "100 to 120": 5, "over 120": 4}, "percent_of_heat_by_branch": {"1": 22, "2": 28, "3": 37, "4": 2, "5": 1, "6": 1, "7 to 30": 9}, "modes_that_carry_the_most_heat": [{"branch": 3, "at": "q = (0, 1/5, 1/9)", "equivalent_wavevectors": 4, "frequency_cm-1": 33, "speed_km_per_s": 4.8, "lifetime_ps": 25, "percent_of_heat": 2.1}, {"branch": 3, "at": "q = (0, 1/5, 0)", "equivalent_wavevectors": 2, "frequency_cm-1": 32, "speed_km_per_s": 4.9, "lifetime_ps": 29, "percent_of_heat": 1.7}, {"branch": 3, "at": "q = (1/11, 0, 0)", "equivalent_wavevectors": 2, "frequency_cm-1": 25, "speed_km_per_s": 5.0, "lifetime_ps": 32, "percent_of_heat": 1.4}, {"branch": 3, "at": "q = (1/11, 0, −1/9)", "equivalent_wavevectors": 2, "frequency_cm-1": 26, "speed_km_per_s": 4.9, "lifetime_ps": 29, "percent_of_heat": 1.4}, {"branch": 3, "at": "q = (1/11, 1/5, 0)", "equivalent_wavevectors": 4, "frequency_cm-1": 40, "speed_km_per_s": 4.8, "lifetime_ps": 16, "percent_of_heat": 1.3}, {"branch": 3, "at": "q = (1/11, 1/5, −1/9)", "equivalent_wavevectors": 4, "frequency_cm-1": 41, "speed_km_per_s": 4.8, "lifetime_ps": 15, "percent_of_heat": 1.2}, {"branch": 2, "at": "q = (1/11, 1/5, 0)", "equivalent_wavevectors": 4, "frequency_cm-1": 25, "speed_km_per_s": 3.0, "lifetime_ps": 30, "percent_of_heat": 1.0}, {"branch": 2, "at": "q = (1/11, 0, 0)", "equivalent_wavevectors": 2, "frequency_cm-1": 15, "speed_km_per_s": 3.0, "lifetime_ps": 59, "percent_of_heat": 1.0}], "heat_capacity_weighted_anharmonic_linewidth_percent_of_frequency": 3.0, "that_linewidth_without_four_phonon_scattering_percent": 1.1, "cubic_forces_at_classical_thermal_displacements_percent_of_harmonic": 23, "four_phonon_percent_of_heat_carrying_phonons_scattering": 10, "tunnelling_percent_of_conductivity": 4}, "structure": {"cell": {"a": 6.132, "b": 10.626, "c": 6.886, "beta": 106.75}, "sites": [["Ni", "4g", 0, 0.167, 0], ["P", "4i", 0.4456, 0, 0.8339], ["Se", "4i", 0.2284, 0, 0.2412], ["Se", "8j", 0.2465, 0.175, 0.7594]], "relaxed_in": "r²SCAN+rVV10", "starting_structure": "a calculated one from the Materials Project"}, "ground_state": {"method": "r²SCAN+rVV10", "program": "dft", "energy_above_hull_meV_per_atom": 0, "magnetic_order": "antiferromagnetic"}, "notes_on_the_results": {"notes": ["The direction of the lowest principal value lies along the normal to a and b.", "The conductivity would be 15% higher without four-phonon scattering, and 3% lower in the relaxation-time approximation.", "Our own correction for the longest sound waves, which phono3py's mesh samples poorly, gives 9% of the conductivity.", "Tunnelling isn't calculated again for the mean values without four-phonon scattering, with one isotope of each element and in grains, but is held at 0.16 W/(m K).", "By the fitted force constants, the lowest optical mode at Γ is 85 cm⁻¹, with 73% of its kinetic energy on Se (69% on Se2) and 26% on Ni; and the lowest mode of the waves that double the cell, at q = (0, 0, 1/2), is 20 cm⁻¹, moving the atoms mostly along a, with 72% of its kinetic energy on Se (49% on Se2 and 24% on Se1) and 18% on Ni. Under 40 cm⁻¹ the fit can be off by tens of cm⁻¹, and can hide a weak instability.", "A separate calculation of its harmonic spectrum, by frozen waves, found no imaginary mode at its own wavevectors."]}, "run_times": {"this_property": ["Drawing of randomly displaced supercells: 2 s on 4 vCPUs (Intel Xeon).", "r²SCAN+rVV10 single point, 74 runs (spin-polarised): from 33 s (60 atoms, 6 k-points) to 3.1 min (100 atoms, 6 k-points) on 16 vCPUs, summing to 1.8 h.", "PBEsol+U single point (20 atoms, 24 k-points, spin-polarised): 22 s on 4 vCPUs (AMD EPYC).", "PBEsol+U relaxation, 2 runs (20 atoms, spin-polarised): 20 s (90 k-points, 2 steps) and 25 s (24 k-points, 8 steps) on 16 vCPUs (AMD EPYC).", "PBEsol+U single point with band energies, 3 runs (20 atoms, 90 k-points, spin-polarised): from 37 s (bands at 81 k-points) to 40 s (bands at 65 k-points) on 16 vCPUs (AMD EPYC), summing to 1.9 min.", "PBEsol+U DFPT permittivity and Born charges with their ground state (20 atoms, 60 k-points, 480-point k-mesh for the field's response in a reduced basis, spin-polarised): 16 min on 32 vCPUs (Intel Xeon).", "phono3py and FourPhonon, phonon Boltzmann transport with three-phonon scattering and randomly sampled four-phonon processes, after a fit of force constants to given forces (10 atoms, 990 three-phonon q-points): 5.0 min on 16 vCPUs (Intel Xeon).", "Together these used 39 vCPU-hours."]}}